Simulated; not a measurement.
{"formula": "BaSrZn2O2Se2", "space_group": "P3m1", "property": "point defect", "of": {"defect": "Ba vacancy"}, "method": {"name": "HSE06 supercell at one k-point, with the atoms held where r²SCAN left them after a search in PBEsol, and corrected for its size", "program": "VASP 6.6.1, with our DFT code for the band gap and the permittivities, and pydefect 0.10.1 for the correction", "known_error": "This sort of defect wasn't checked systematically, but donors' levels deeper than 0.1 eV were 0.3 eV from measured ones on average, and anion vacancies' 0.5 eV; it binds localised holes less deeply than our study in r²SCAN, by up to 2 eV in the widest gaps."}, "notes": ["Charges from +4 to −2 were calculated, in a supercell of 56 atoms whose images lie 10.8 Å apart. There, at one mean-value k-point, away from Γ, VASP relaxed 34 defect structures with PBEsol, and then, with r²SCAN, the best at each charge that the defect held. A relaxation stops, often at its first step in the second functional, once it is predicted to gain under 4 meV more in the first or 8 meV in the second, and that gain is counted. One that runs out of steps may have up to 50 meV left. The size correction (after Kumagai and Oba) uses a static permittivity of 9.0 to 11.9 by axis.", "At a charge of 0 or above, the vacancy's holes can bond the anions around it in many ways. So further starting structures brought those anions together, or moved one towards the empty site. The most promising new structures, if any, were also relaxed in r²SCAN, and count where it finds them clearly lower. A still lower one isn't ruled out.", "The remaining notes are on the crystal's structure and ground state.", "The gap in r²SCAN is typically 20 to 30% too narrow, by our tests."], "caution": "Some of these results are doubtful; see the notes after them.", "values": {"host_band_gap_eV": 3.14, "stable_charges": [4, -2], "further_charges_may_be_stable": true, "transition_levels": [{"charges": "+4/-2", "above_valence_band_eV": 1.17, "below_conduction_band_eV": 1.96}]}, "structure": {"cell": {"a": 4.091, "c": 12.048}, "sites": [["Ba", "1a", 0, 0, 0], ["Sr", "1b", "1/3", "2/3", 0.4996], ["Zn", "1c", "2/3", "1/3", 0.2891], ["Zn", "1c", "2/3", "1/3", 0.7716], ["O", "1c", "2/3", "1/3", 0.4456], ["O", "1c", "2/3", "1/3", 0.9285], ["Se", "1a", 0, 0, 0.6974], ["Se", "1b", "1/3", "2/3", 0.2145]], "relaxed_in": "r²SCAN", "starting_structure": "a calculated one from the Open Quantum Materials Database"}, "ground_state": {"method": "r²SCAN", "program": "our DFT code", "energy_above_hull_meV_per_atom": 24, "magnetic_order": "none"}, "notes_on_the_results": {"notes": ["VASP then ran HSE06 on seven of the defect's structures and on the perfect cell, with the atoms held. Those are the states that were stable in r²SCAN or might become so, and the hybrid hasn't tested any other charge. The valence-band top is the perfect cell's highest level, moved by r²SCAN's step from its k-point to the true top, and the gap of 3.1 eV is HSE06's by our DFT code.", "As the Fermi level rises through the gap, the defect's charge goes from +4 to −2. (+4/−2) lies 1.17 eV above the valence-band top and 1.96 eV below the conduction-band bottom. It takes more than one electron at once (negative U), and there the charge +3 lies 0.54 eV higher, +2 lies 0.00 eV higher, +1 lies 1.27 eV higher, 0 lies 1.35 eV higher and −1 lies 0.52 eV higher.", "Counting from the valence-band top, the study from r²SCAN's energies, in the same gap, has (+4/−1) unsettled at 1.08 eV; (−1/−2) at 1.12 eV. That study's energy at a charge of −1 isn't plain r²SCAN's, whose self-interaction tends to spread a carrier. The trapped hole's energy is taken from its orbital, as calculated in the same structure without that carrier. Not all of that study's levels are settled.", "At a charge of −2, its 3 nearest O (at first 2.51 Å away) move about 0.2 Å outwards. At a charge of +4, one Se atom nearby moves 3.7 Å, into the empty site, and then has 3 O at 1.73 Å.", "With self-interaction taken out, the study in r²SCAN traps a hole 1.12 eV from the valence-band top, at a charge of −1. Methods can differ by half an eV or more on such a carrier, even on one structure.", "At a charge of +4 it has in effect become Se on Ba's site beside a vacancy of Se. No barrier to that change was calculated, so a plain vacancy may persist, with other levels. Only the nearest neighbours are listed, so longer bonds may be left out.", "HSE06 often makes so wide a gap too narrow, by a few tenths of an eV or, in the widest, by over 2 eV, so levels may lie further from one edge or both than is given, and one just inside the true gap may be missed."]}, "run_times": {"this_property": ["Our DFT code, r²SCAN single point (8 atoms, 72 k-points): 9 s on 4 vCPUs (AMD EPYC).", "Our DFT code, HSE06 single point (8 atoms, 72 k-points): 26 s on 16 vCPUs (AMD EPYC).", "Our DFT code, r²SCAN single point with band energies (8 atoms, 144 k-points, bands at 4 k-points): 9 s on 4 vCPUs (AMD EPYC).", "Our DFT code, r²SCAN DFPT Γ-point phonons, permittivity and Born charges with their ground state (8 atoms, 144 k-points, further k-points of its own for the field's response): 45 s on 16 vCPUs (AMD EPYC).", "pydefect, finite-size charge corrections, 46 runs: 2 to 6 s each on 4 vCPUs, summing to 2.0 min.", "Its runs, timed or not, include those on the perfect crystal, and the semilocal search for the defect's structures."]}}